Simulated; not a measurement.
{"formula": "ScWMoO6", "space_group": "P-31c", "property": "refractive index and optical absorption", "method": {"name": "r²SCAN+U by independent particles, moved to HSE06's gap, without excitons, local fields, phonons or spin–orbit coupling", "program": "dft", "known_error": "We have no test on magnets, and in our tests on 54 other crystals with direct gaps over 1.2 eV, it missed the refractive index measured below the gap by 3% on average."}, "notes": ["In a magnet one shift for all transitions is crude, and those within an ion's own shell, which colour many such crystals, are missing. If p, d or f levels of W form a band edge, spin–orbit coupling mixes them, which can brighten a weak or forbidden transition, though not one that parity forbids.", "Spin–orbit coupling, which is left out, may change the gap and this spectrum.", "The onsets share the error of HSE06's gap. In our one test on a magnet of a 4d or 5d metal HSE06's gap was about 2 eV wider than the measured one, and in 44 magnetic insulators of 3d metals it missed by 0.7 eV on average.", "Coordinates of k are in the reciprocal axes of the conventional cell.", "The remaining notes are on the crystal's structure and ground state.", "The gap in r²SCAN+U may be too narrow, but a U on Mo or W can also open a gap in a crystal that is really a metal.", "r²SCAN+U can choose the wrong magnetic order, or give one to a crystal that really has none."], "caution": "Some of these results are doubtful; see the notes after them.", "values": {"refractive_index_at_long_wavelengths": 2.46, "electronic_permittivity": 6.07, "refractive_index_at_589_nm": 2.83, "refractive_index_at_589_nm_by_polarisation": {"across c": 2.84, "along c": 2.81}, "birefringence_at_long_wavelengths": 0.091, "birefringence_at_589_nm": 0.027, "abbe_number": null, "onset_of_direct_absorption_at_1_per_μm_eV": 2.23, "onset_above_band_gap_eV": 0.11, "onset_of_direct_absorption_at_10_per_μm_eV": 2.47, "direct_absorption_at_589_nm_per_μm": 0, "efficiency_of_an_ideal_solar_cell_0.5_μm_thick_by_direct_absorption_percent": 16.7}, "structure": {"cell": {"a": 5.215, "c": 8.903}, "sites": [["Sc", "2c", "1/3", "2/3", 0.25], ["W", "2d", "2/3", "1/3", 0.25], ["Mo", "2b", 0, 0, 0], ["O", "12i", 0.0261, 0.3575, 0.6319]], "relaxed_in": "r²SCAN+U (U = 3 eV on W and 2.7 eV on Mo)", "starting_structure": "a calculated one from the Alexandria database"}, "ground_state": {"method": "r²SCAN+U", "program": "dft", "energy_above_hull_meV_per_atom": 51, "magnetic_order": "antiferromagnetic"}, "notes_on_the_results": {"notes": ["Every transition is moved down by 0.06 eV, which makes the least direct gap 2.23 eV, as in HSE06. The band gap in HSE06 is 2.12 eV, and without phonons nothing is absorbed between the two.", "The transition across r²SCAN+U's least direct gap, at a point near k = (0.31, −0.15, 0.35), is weak: its Kane energy 2|p|²/m is 0.25 eV, as a mean over polarisations (0.19 across c and 0.39 along c). The first transition at that point whose mean Kane energy is 1 eV or more lies 2.59 eV higher.", "Up to 9 eV, the mean ε₂, smoothed by 0.1 eV, has peaks of 3.9 at 2.6 eV, 7.8 at 5.0 eV and 5.4 at 8.7 eV.", "The mean index rises by 0.3599 from 656 to 486 nm, for an Abbe number of 5.1, which doesn't count, since the crystal absorbs at or near those wavelengths.", "Sunlight (AM1.5G) offers 12.1 mA/cm² above the band gap of 2.12 eV, of which a film 500 nm thick on a mirror, with no reflection at its front, absorbs 10.0 by direct transitions. With only the radiative loss of a perfect absorber with that gap, a film's efficiency would be 16.7%.", "HSE06 can hold up moments and open a false gap in a compound of a 4d or 5d metal that is really a metal, as many ruthenates and molybdates are."]}, "run_times": {"this_property": ["HSE06 single point with band energies (18 atoms, 48 k-points, bands at 4 k-points, spin-polarised): 66 s on 16 vCPUs (AMD EPYC).", "PBEsol+U single point (18 atoms, 18 k-points, spin-polarised): 8 s on 4 vCPUs (AMD EPYC).", "HSE06 single point (18 atoms, 48 k-points, spin-polarised): 30 s on 16 vCPUs (AMD EPYC).", "r²SCAN+U single point with independent-particle optics (18 atoms, 245 k-points, 154 bands, k·p interpolation between the k-points, spin-polarised): 61 s on 16 vCPUs (AMD EPYC).", "r²SCAN+U single point with independent-particle optics (18 atoms, 245 k-points, 1 k-point for the optics, 55 empty bands, spin-polarised): 33 s on 16 vCPUs (AMD EPYC).", "Together these used 51 vCPU-minutes."]}}